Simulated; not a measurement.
{"formula": "BaCdOSe", "space_group": "P6_3mc", "property": "refractive index and optical absorption", "method": {"name": "r²SCAN+rVV10 by independent particles, moved to HSE06's gap, without excitons, local fields, phonons or spin–orbit coupling", "program": "dft", "known_error": "In our tests on 54 crystals with direct gaps over 1.2 eV, it missed the refractive index measured below the gap by 3% on average, while Abbe numbers were about a quarter too high, and absorption near the edge was often only half the measured."}, "notes": ["The onsets share the error of HSE06's gap. In our tests on 150 semiconductors to which it gave 1 to 4 eV, HSE06 missed the measured gap by 0.3 eV on average, and was up to about 1 eV too narrow in ionic ones.", "The remaining notes are on the crystal's structure and ground state.", "The gap of an oxide of Zn, Cd, In or tetravalent Sn in r²SCAN+rVV10 is often half the real one."], "caution": "Some of these results are doubtful; see the notes after them.", "values": {"refractive_index_at_long_wavelengths": 2.21, "electronic_permittivity": 4.88, "refractive_index_at_589_nm": 2.34, "refractive_index_at_589_nm_by_polarisation": {"across c": 2.41, "along c": 2.2}, "birefringence_at_long_wavelengths": 0.153, "birefringence_at_589_nm": 0.213, "abbe_number": null, "onset_of_direct_absorption_at_1_per_μm_eV": 2.68, "onset_above_band_gap_eV": 0.02, "onset_of_direct_absorption_at_10_per_μm_eV": 3.38, "direct_absorption_at_589_nm_per_μm": 0, "efficiency_of_an_ideal_solar_cell_0.5_μm_thick_by_direct_absorption_percent": 9.0}, "structure": {"cell": {"a": 4.292, "c": 12.529}, "sites": [["Ba", "2b", "1/3", "2/3", 0], ["Cd", "2a", 0, 0, 0.2236], ["O", "2a", 0, 0, 0.0545], ["Se", "2b", "1/3", "2/3", 0.3032]], "relaxed_in": "r²SCAN+rVV10", "starting_structure": "a calculated one from the Open Quantum Materials Database"}, "ground_state": {"method": "r²SCAN+rVV10", "program": "dft", "energy_above_hull_meV_per_atom": 0, "magnetic_order": "none"}, "notes_on_the_results": {"notes": ["Every transition is moved up by 0.55 eV, which makes the least direct gap 2.66 eV, as in HSE06. That is also its band gap.", "The transition across r²SCAN+rVV10's least direct gap, at Γ, is allowed: its Kane energy 2|p|²/m is 6.53 eV, as a mean over polarisations (9.8 across c and 0.00 along c). That is summed over the 2 transitions within about 0.03 eV of the lowest. Another strong transition lies only 0.11 eV higher, and isn't counted.", "Some polarisation reaches 1 per μm at 2.66 eV, and at 2.80 eV all of them do, a spread of 0.13 eV. By axis, it is first reached at 2.66 eV across c and 2.80 eV along c.", "Up to 10 eV, the mean ε₂, smoothed by 0.1 eV, has peaks of 5.2 at 4.8 eV, 7.2 at 5.8 eV and 8.8 at 6.7 eV.", "The mean index rises by 0.1503 from 656 to 486 nm, for an Abbe number of 8.9, which doesn't count, since the crystal absorbs at or near those wavelengths.", "Sunlight (AM1.5G) offers 4.4 mA/cm² above the band gap of 2.66 eV, of which a film 500 nm thick on a mirror, with no reflection at its front, absorbs 4.2. With only the radiative loss of a perfect absorber with that gap, a film's efficiency would be 9.0%.", "Spin–orbit coupling, which is left out, narrows the least direct gap by 0.13 eV, and may move the onsets by as much."]}, "run_times": {"this_property": ["HSE06 single point with band energies (8 atoms, 54 k-points, bands at 3 k-points): 18 s on 16 vCPUs (AMD EPYC).", "r²SCAN+rVV10 single point with independent-particle optics (8 atoms, 147 k-points, 99 bands, k·p interpolation between the k-points): 60 s on 4 vCPUs (Intel Xeon).", "r²SCAN+rVV10 single point with independent-particle optics (8 atoms, 147 k-points, 1 k-point for the optics, 25 empty bands): 36 s on 4 vCPUs (Intel Xeon).", "Together these used 11 vCPU-minutes."]}}